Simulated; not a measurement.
{"formula": "Mg2SnSiP4", "space_group": "I-4", "property": "point defect", "of": {"defect": "As on Si's site"}, "method": {"name": "r²SCAN supercell at one k-point, searched from several starting structures in PBEsol, corrected for its size, and set against HSE06's band edges", "program": "VASP 6.6.1, with our DFT code for the band edges and the permittivity, and pydefect 0.10.1 for the correction", "known_error": "Twenty donors' levels were 0.15 eV from measured ones on average, but the seven deeper than 0.1 eV were 0.4 off and the worst 1.4; formation energies were 0.5 eV off for Schottky and Frenkel pairs, nearly all in halides, and a like calculation of neutral oxygen vacancies was 0.8 eV off."}, "notes": ["Charges from +1 to −1 were calculated, in a supercell of 48 atoms whose images lie 10.7 Å apart. There, at one mean-value k-point, away from Γ, VASP relaxed eight defect structures with PBEsol, and then, with r²SCAN, the best at each charge that the defect held. A relaxation stops, often at its first step in the second functional, once it is predicted to gain under 4 meV more in the first or 8 meV in the second, and that gain is counted. One that runs out of steps may have up to 50 meV left. The size correction (after Kumagai and Oba) uses a static permittivity of 10.3 to 10.9 by axis.", "Only the nearest neighbours are listed, so longer bonds may be left out.", "The remaining notes are on the crystal's structure and ground state.", "The gap in r²SCAN is typically 20 to 30% too narrow, by our tests."], "caution": "Some of these results are doubtful; see the notes after them.", "structure": {"cell": {"a": 5.8, "c": 10.888}, "sites": [["Mg", "2a", 0, 0, 0], ["Mg", "2c", 0, 0.5, 0.25], ["Sn", "2b", 0, 0, 0.5], ["Si", "2d", 0, 0.5, 0.75], ["P", "8g", 0.2287, 0.273, 0.8661]], "relaxed_in": "r²SCAN", "starting_structure": "a calculated one from the Open Quantum Materials Database"}, "values": {"host_band_gap_eV": 2.34, "stable_charges": [1, 0, -1], "transition_levels": [{"charges": "+1/0", "above_valence_band_eV": 1.59, "below_conduction_band_eV": 0.75}, {"charges": "0/-1", "above_valence_band_eV": 2.02, "below_conduction_band_eV": 0.33}], "formation_energy_with_fermi_level_at_valence_band_top_eV": {"+1": 0.14, "0": 1.74, "-1": 3.75}, "formation_energy_with_fermi_level_in_mid_gap_eV": 1.32, "growth_for_these_energies": {"favours_the_defect": "most", "chemical_potentials_from_elements_at_0_K_eV": {"As": -0.19, "Si": -0.48}, "in_equilibrium_with": ["solid MgSnP₂ from the Materials Project", "solid Mg₃P₂ from the Materials Project", "solid MgP₄ from the Materials Project", "solid MgSnAs₂ from the Materials Project"]}, "unpaired_electrons": {"+1": 0, "0": 1, "-1": 0}, "capture_of_a_carrier": {"charge_before": 0, "captures": "hole", "zero_phonon_line_eV": 1.59, "relaxation_energy_eV": 0.24, "mean_phonon_energy_meV": 36, "huang_rhys_factor": 6.5, "classical_barrier_to_nonradiative_capture_eV": 1.94, "emission_peak_if_radiative_eV": 1.36, "emission_width_at_300_K_eV": 0.28}}, "ground_state": {"method": "r²SCAN", "program": "our DFT code", "energy_above_hull_meV_per_atom": 4, "magnetic_order": "none"}, "notes_on_the_results": {"notes": ["Aligned by the mean electrostatic potential, HSE06's valence-band top lies 0.29 eV below r²SCAN's, and its conduction-band bottom 0.08 eV above r²SCAN's, whose gap is 1.97 eV with the supercell's settings. These values leave out spin–orbit coupling, which hardly changes the ground state's gap. Unless it is said below, a deep level stays put while those edges move, so its depth changes by that edge's shift.", "At a charge of +1, it has 4 P at 2.32 Å, where Si had 4 P at 2.26 Å. At a charge of 0, with one unpaired electron and 81% of the atoms' spin on one As and four P, it has 4 P at 2.39 Å, where Si had 4 P at 2.26 Å. At a charge of −1, it has 4 P at 2.44 to 2.47 Å, where Si had 4 P at 2.26 Å.", "These energies put the crystal 4 meV per atom above its competing phases of other formulas, which is within the functional's error, so it is taken as level with them, which narrows the chemical potentials' range or fixes them.", "At a charge of 0 the defect can capture a hole from the valence-band top, which frees 1.59 eV. The atoms then move, by 1.7 amu^½ Å in mass-weighted distance, and give 0.24 eV to phonons, so the emission peaks at 1.36 eV. Of that relaxation, 0.05 eV is the correction for the cell's size, mostly for the ions' polarisation beyond it. The motion and its forces are only those within the cell. By the forces that set off that motion, the phonons' mean energy is 36 meV, and so the Huang–Rhys factor is 6.5. That makes the band 0.22 eV wide at half its height in the cold, and 0.28 eV at 300 K. The two states' parabolas cross 1.9 eV up, which is the classical barrier to capture without light. Any error in HSE06's gap passes into these energies. Stiff modes rule the phonons' mean energy, so the Huang–Rhys factor is a lower bound. In our tests in GaN, this method's emission peaks were 0.15 to 0.9 eV too low.", "These further numbers aren't settled. At a charge of 0 the search for a trapped electron found one that is bound by 0.93 eV, but only 24% of it lies on its leading atom. The distortion that traps the electron costs 0.27 eV, so that its light would peak at 1.14 eV."]}, "run_times": {"this_property": ["Our DFT code, r²SCAN single point (8 atoms, 4×4×4 k-mesh): 6 s on 4 vCPUs (AMD EPYC).", "Our DFT code, HSE06 single point with band energies (8 atoms, 4×4×4 k-mesh, bands at 2 k-points): 41 s on 16 vCPUs (AMD EPYC).", "Our DFT code, r²SCAN single point with band energies (8 atoms, 5×5×5 k-mesh, bands at 4 k-points): 9 s on 4 vCPUs (AMD EPYC).", "Our DFT code, r²SCAN DFPT Γ-point phonons, permittivity and Born charges with their ground state (8 atoms, 75 k-points, further k-points of its own for the field's response): 23 s on 16 vCPUs (AMD EPYC).", "pydefect, finite-size charge corrections, 14 runs: 2 to 3 s each on 4 vCPUs (AMD EPYC), summing to 37 s.", "Its runs, timed or not, include those on the perfect crystal, and any on an element, but not those behind its hull of competing phases."]}}